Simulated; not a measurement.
{"formula": "NaNpVCl6", "space_group": "P-31c", "property": "electric field gradients and quadrupole couplings", "method": {"name": "r²SCAN+U (U = 1 eV on Np and 1 eV on V)", "program": "dft", "known_error": "In our tests on 74 crystals, none a known magnet or with a U, 83 quadrupole couplings lay typically 10% from the measured ones, but small ones can be far off, and in four salts with nearly degenerate d orbitals Fe's Mössbauer splittings were mostly 1.6 to 3 times too large."}, "notes": ["The gradients are for atoms at rest. Vzz is the tensor's principal value of largest size. A coupling is the size of eQVzz/h, for the isotope's tabulated quadrupole moment Q (Stone, IAEA, INDC(NDS)-0833, 2021).", "Spin–orbit coupling is left out, which can move the gradients at and beside Np. In our tests it moved some heavy elements' by next to nothing, and Bi's in Bi₂Se₃ by over half.", "The gradients are those of the magnetic state, whose order, uneven filling of the orbitals or slight distortion can give a site a gradient or an asymmetry that the structure's symmetry forbids. Where it makes a site's atoms differ, the largest is given. An NQR line leaves out the hyperfine field of that order, which would split it.", "The remaining notes are on the crystal's structure and ground state.", "The ground state's moments on neptunium are the spins alone, without the orbital moments that spin–orbit coupling brings. The real moments on neptunium, and their order, may be quite different, or they may vanish.", "In our tests on five chlorides and bromides, the gap in r²SCAN with a U was up to 1.5 eV too narrow.", "r²SCAN+U can choose the wrong magnetic order, or give one to a crystal that really has none."], "caution": "The crystal's structure or ground state is in some doubt; see the notes after the results.", "structure": {"cell": {"a": 6.692, "c": 12.358}, "sites": [["Na", "2b", 0, 0, 0], ["Np", "2c", "1/3", "2/3", 0.25], ["V", "2d", "2/3", "1/3", 0.25], ["Cl", "12i", 0.0284, 0.3643, 0.6298]], "relaxed_in": "r²SCAN+U (U = 1 eV on Np and 1 eV on V)", "starting_structure": "a calculated one from the Alexandria database"}, "values": {"sites": {"Na": {"Vzz_1e21_V_per_m2": -0.038, "asymmetry": 0.0, "isotope": "23Na", "quadrupole_coupling_size_MHz": 0.095, "highest_NQR_line_MHz": 0.047}, "Np": {"Vzz_1e21_V_per_m2": null}, "V": {"Vzz_1e21_V_per_m2": -0.46, "asymmetry": 0.0, "isotope": "51V", "quadrupole_coupling_size_MHz": 0.574, "highest_NQR_line_MHz": 0.123}, "Cl": {"Vzz_1e21_V_per_m2": -6.12, "asymmetry": 0.72, "Vzz_axis": "at 88° to its shortest bond (to V)", "isotope": "35Cl", "quadrupole_coupling_size_MHz": 12.1, "highest_NQR_line_MHz": 6.54}}}, "ground_state": {"method": "r²SCAN+U", "program": "dft", "energy_above_hull_meV_per_atom": 50, "magnetic_order": "ferromagnetic", "kind_of_order_is_decided_in_this_method": false}, "notes_on_the_results": {"notes": ["In 10²¹ V/m², Vzz comes out as +6.53 (asymmetry 0.00) at Np. That isn't given as a value, since the f shell may be partly filled, and this calculation can't be relied on for which of its orbitals are filled.", "By Löwdin's projections, Cl's p orbital along the axis of Vzz holds 1.90 electrons, and the two across it 1.81 each on average. These counts move charge from anions to cations, so they compare only between sites with like neighbours, and to about 0.03 electron. In our tests an imbalance of under 0.2 electron followed the gradient poorly.", "The remaining notes are on the crystal's structure and ground state.", "The magnetic order is undecided, since the lowest states are too close to rank with confidence.", "The electrons with a U may settle in several states, and this is the lowest that a search found in this cell."]}, "run_times": {"this_property": ["r²SCAN+U single point with electric field gradients (18 atoms, 108 k-points, spin-polarised): 18 s on 16 vCPUs (AMD EPYC).", "r²SCAN+U single point (18 atoms, 108 k-points, spin-polarised): 47 s on 16 vCPUs (Intel Xeon).", "Together these used 17 vCPU-minutes."]}}